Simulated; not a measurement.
{"pair": "Be–Ti", "atomic_numbers": [4, 22], "series": ["Short-range repulsion between Be and another atom", "Short-range repulsion between Ti and another atom"], "about": "The energy of two neutral atoms as they're pushed together, over that of the separate atoms in the same method. It sets how an ion scatters and slows in plasma etching, sputtering and implantation. Each value is that of the lowest electronic state found with the nuclei at rest. A real collision can be too fast to stay in that state, and can eject electrons, and in a solid the neighbours change the last few eV.", "method": "All-electron calculations in PySCF, spin-unrestricted, with scalar relativity (spin-free X2C), Gaussian nuclei, density fitting and no spin–orbit coupling. The basis is Dyall's uncontracted all-electron triple-zeta one, to which we added even-tempered diffuse functions, and d and f functions in its gaps. It has no counterpoise correction. Of the functionals, r²SCAN is the main one, and only ωB97M-V has a term for dispersion.", "search": "At each distance r²SCAN searched the spins and the numbers of filled σ, π, δ and φ orbitals, in the like double-zeta basis, with real orbitals and the symmetry C2v. It moved one electron at a time, tried the neighbouring distances' configurations and orbitals, and tried opposite spins on the two atoms. The other methods ranked up to twelve of its configurations within 2 eV of its lowest, in that basis. Its own lowest few and each of theirs were then run in the triple-zeta basis, where each method gives its lowest. They all start from r²SCAN's orbitals, so they can miss a state that it puts higher or lacks, as where Hartree–Fock would part the two spins further, or slide into another of the same symmetry. No solution's stability was tested, so one may be a saddle point, and too high. For each free atom, up to eight within 2 eV were run in every method. A d-block atom was also run from every high-spin filling of its s and d orbitals, and of their hybrids. Under about 100 eV, Hartree–Fock then made a like search of its own for the pair, and gives the lower of its two results. MP2 and CCSD(T) weren't run on that search's states.", "correlated_methods": "CCSD(T) is unrestricted MP2 in the triple-zeta basis, plus the difference between CCSD(T) and MP2 in the double-zeta one, without its highest empty orbitals. For the pair it's the lowest over the configurations that are lowest in r²SCAN, ωB97M-V or MP2. A run with an amplitude over 0.6 has broken down, and isn't counted, for the pair or for an atom. CCSD(T) also needs the same Hartree–Fock determinant in both bases. So under 100 eV it isn't given where a jump in the difference between their MP2 correlation energies suggests otherwise, as at about 0.2% of points. MP2 and CCSD(T) correlate all 26 electrons.", "formulas": "ZBL, Kr–C and Molière aren't calculations of this pair. They're the general screened Coulomb formulas that simulators of sputtering and implantation use, with the last two on Firsov's screening length, as in SDTrimSP's manual (Mutzke et al., report IPP 2019-02).", "numerical_checks": "A sample of 89 pairs was searched again, about twice as widely. Atoms with open d shells are the hardest to search, and there is one such atom in 39 of those pairs, and two in 14. Of the sample's 1845 distances, the second search was over 0.05 eV lower at 5 (at worst by 0.08 eV, for Mg–La at 2.2 Å, or 4% of its energy of 2.11 eV), and the first at 4 (at worst by 0.12 eV, for Br–Zr at 2 Å, or 7.1% of its energy of -1.67 eV). At 24 test geometries of 12 pairs, a much finer grid, exact integrals on the same density, and dropping fewer nearly dependent functions each moved r²SCAN's repulsion by at most 0.004 eV, and at most 0.7%.", "lab_check": "This sort of pair hasn't been checked against measurements, which we have only for pairs of noble gases. Pairs of noble gases missed our check against 26 curves of 14 pairs, which were fitted to the scattering of fast beams between 1954 and 1974, and mostly come from one review (Leonas, Sov. Phys. Usp. 15, 266 (1973)). At the middles of those curves, from 0.4 to 78 eV, r²SCAN's closest approach is off by a mean 5.4% (the mark was 5%, the signed mean is +3.7% and the worst 13%), CCSD(T)'s by 5.4% and the ZBL formula's by 9.7%. In its changes between pairs, of a mean 0.61 Å, r²SCAN is off by 21% (the mark was a third), with the right sign in 219 of the 222 over 0.1 Å.", "doubts": ["CCSD(T) puts the free Ti atom's configuration that is lowest in r²SCAN 0.9 eV over another. So the two methods' curves end in unlike atoms, and r²SCAN's last few eV are less sure, as are the formulas' errors against them.", "Some of these results are doubtful; see the notes after them."], "free_atoms_in_r²SCAN": {"Be": {"spin": 0, "highest_filled_level_eV": -5.75}, "Ti": {"spin": 4, "highest_filled_level_eV": -2.77, "spin_in_other_methods": {"PBE0": 2, "ωB97M-V": 2, "Hartree–Fock": 2, "MP2": 2, "CCSD(T)": 2}}}, "energies_eV": [{"distance_Å": 0.07, "r²SCAN": 11168.7, "LDA": 11164.1, "PBE0": 11168.6, "ωB97M-V": 11171.1, "Hartree–Fock": 11176.6, "MP2": 11169.1, "CCSD(T)": 11171.1, "ZBL": 10944.6, "Kr–C": 11294.5, "Molière": 10746.4}, {"distance_Å": 0.1, "r²SCAN": 6603.8, "LDA": 6598.2, "PBE0": 6603.1, "ωB97M-V": 6605.1, "Hartree–Fock": 6611.2, "MP2": 6603.3, "CCSD(T)": 6605.2, "ZBL": 6433.5, "Kr–C": 6658.4, "Molière": 6353.5}, {"distance_Å": 0.125, "r²SCAN": 4652.7, "LDA": 4646.6, "PBE0": 4651.9, "ωB97M-V": 4653.8, "Hartree–Fock": 4660.2, "MP2": 4652.3, "CCSD(T)": 4654.3, "ZBL": 4498.7, "Kr–C": 4667.3, "Molière": 4462.7}, {"distance_Å": 0.15, "r²SCAN": 3450.0, "LDA": 3443.6, "PBE0": 3449.4, "ωB97M-V": 3451.2, "Hartree–Fock": 3457.6, "MP2": 3450.2, "CCSD(T)": 3452.1, "ZBL": 3300.9, "Kr–C": 3436.8, "Molière": 3290.8}, {"distance_Å": 0.2, "r²SCAN": 2071.7, "LDA": 2065.4, "PBE0": 2071.1, "ωB97M-V": 2072.5, "Hartree–Fock": 2078.5, "MP2": 2072.3, "CCSD(T)": 2073.4, "ZBL": 1950.3, "Kr–C": 2053.4, "Molière": 1972.6}, {"distance_Å": 0.25, "r²SCAN": 1321.5, "LDA": 1316.0, "PBE0": 1320.9, "ωB97M-V": 1321.9, "Hartree–Fock": 1327.0, "MP2": 1321.5, "CCSD(T)": 1322.5, "ZBL": 1248.7, "Kr–C": 1335.1, "Molière": 1291.9}, {"distance_Å": 0.3, "r²SCAN": 876.6, "LDA": 871.8, "PBE0": 876.1, "ωB97M-V": 876.8, "Hartree–Fock": 881.2, "MP2": 876.3, "CCSD(T)": 877.2, "ZBL": 843.1, "Kr–C": 917.3, "Molière": 899.2}, {"distance_Å": 0.35, "r²SCAN": 603.1, "LDA": 598.7, "PBE0": 602.6, "ωB97M-V": 603.3, "Hartree–Fock": 607.3, "MP2": 602.6, "CCSD(T)": 603.5, "ZBL": 591.8, "Kr–C": 655.0, "Molière": 654.4}, {"distance_Å": 0.4, "r²SCAN": 430.2, "LDA": 425.9, "PBE0": 429.7, "ωB97M-V": 430.3, "Hartree–Fock": 434.2, "MP2": 429.6, "CCSD(T)": 430.5, "ZBL": 428.0, "Kr–C": 481.4, "Molière": 492.4}, {"distance_Å": 0.45, "r²SCAN": 317.4, "LDA": 313.2, "PBE0": 316.8, "ωB97M-V": 317.5, "Hartree–Fock": 321.3, "MP2": 316.9, "CCSD(T)": 317.7, "ZBL": 317.2, "Kr–C": 361.8, "Molière": 380.2}, {"distance_Å": 0.5, "r²SCAN": 241.0, "LDA": 236.9, "PBE0": 240.5, "ωB97M-V": 241.1, "Hartree–Fock": 245.0, "MP2": 240.6, "CCSD(T)": 241.5, "ZBL": 239.9, "Kr–C": 276.9, "Molière": 299.4}, {"distance_Å": 0.6, "r²SCAN": 146.2, "LDA": 142.6, "PBE0": 145.8, "ωB97M-V": 146.4, "Hartree–Fock": 150.5, "MP2": 146.2, "CCSD(T)": 147.1, "ZBL": 144.0, "Kr–C": 169.3, "Molière": 193.9}, {"distance_Å": 0.7, "r²SCAN": 89.49, "LDA": 86.31, "PBE0": 89.18, "ωB97M-V": 89.62, "Hartree–Fock": 93.63, "MP2": 89.62, "CCSD(T)": 90.48, "ZBL": 90.89, "Kr–C": 108.4, "Molière": 130.7}, {"distance_Å": 0.8, "r²SCAN": 53.88, "LDA": 51.03, "PBE0": 53.57, "ωB97M-V": 53.91, "Hartree–Fock": 57.65, "MP2": 53.93, "CCSD(T)": 54.72, "ZBL": 59.58, "Kr–C": 71.87, "Molière": 90.53}, {"distance_Å": 0.9, "r²SCAN": 32.26, "LDA": 29.69, "PBE0": 32.0, "ωB97M-V": 32.27, "Hartree–Fock": 35.83, "MP2": 32.28, "CCSD(T)": 33.01, "ZBL": 40.22, "Kr–C": 49.04, "Molière": 63.89}, {"distance_Å": 1.0, "r²SCAN": 19.6, "LDA": 17.25, "PBE0": 19.39, "ωB97M-V": 19.62, "Hartree–Fock": 23.06, "MP2": 19.6, "CCSD(T)": 20.28, "ZBL": 27.79, "Kr–C": 34.24, "Molière": 45.73}, {"distance_Å": 1.1, "r²SCAN": 12.34, "LDA": 10.17, "PBE0": 12.18, "ωB97M-V": 12.39, "Hartree–Fock": 15.75, "MP2": 12.3, "CCSD(T)": 12.94, "ZBL": 19.57, "Kr–C": 24.37, "Molière": 33.09}, {"distance_Å": 1.2, "r²SCAN": 8.198, "LDA": 6.226, "PBE0": 8.083, "ωB97M-V": 8.283, "Hartree–Fock": 11.56, "MP2": 8.091, "CCSD(T)": 8.718, "ZBL": 14.01, "Kr–C": 17.62, "Molière": 24.16}, {"distance_Å": 1.3, "r²SCAN": 5.763, "LDA": 4.021, "PBE0": 5.7, "ωB97M-V": 5.906, "Hartree–Fock": 8.966, "MP2": 5.591, "CCSD(T)": 6.225, "ZBL": 10.16, "Kr–C": 12.9, "Molière": 17.76}, {"distance_Å": 1.4, "r²SCAN": 4.173, "LDA": 2.651, "PBE0": 4.181, "ωB97M-V": 4.421, "Hartree–Fock": 6.853, "MP2": 3.984, "CCSD(T)": 4.632, "ZBL": 7.469, "Kr–C": 9.55, "Molière": 13.14}, {"distance_Å": 1.5, "r²SCAN": 3.03, "LDA": 1.614, "PBE0": 3.103, "ωB97M-V": 3.397, "Hartree–Fock": 5.136, "MP2": 2.847, "CCSD(T)": 3.513, "ZBL": 5.55, "Kr–C": 7.13, "Molière": 9.766}, {"distance_Å": 1.6, "r²SCAN": 1.845, "LDA": 0.848, "PBE0": 2.032, "ωB97M-V": 2.588, "Hartree–Fock": 3.926, "MP2": 2.005, "CCSD(T)": 2.695, "ZBL": 4.167, "Kr–C": 5.363, "Molière": 7.294}, {"distance_Å": 1.8, "r²SCAN": 0.369, "LDA": -0.429, "PBE0": 0.588, "ωB97M-V": 1.184, "Hartree–Fock": 2.478, "MP2": 1.014, "CCSD(T)": 1.517, "ZBL": 2.417, "Kr–C": 3.087, "Molière": 4.114}, {"distance_Å": 2.0, "r²SCAN": -0.344, "LDA": -1.068, "PBE0": -0.109, "ωB97M-V": 0.594, "Hartree–Fock": 1.502, "MP2": 0.491, "CCSD(T)": 0.679, "ZBL": 1.45, "Kr–C": 1.809, "Molière": 2.35}, {"distance_Å": 2.2, "r²SCAN": -0.849, "LDA": -1.368, "PBE0": -0.62, "ωB97M-V": 0.124, "Hartree–Fock": 0.779, "MP2": 0.206, "CCSD(T)": 0.302, "ZBL": 0.896, "Kr–C": 1.074, "Molière": 1.356}], "closest_approach": {"about": "The turning point of a head-on collision with that energy in the centre-of-mass frame, by interpolating each method's energies.", "values": [{"energy_eV": 1, "distance_Å": {"r²SCAN": 1.697, "LDA": 1.579, "PBE0": 1.727, "ωB97M-V": 1.851, "Hartree–Fock": 2.129, "MP2": 1.804, "CCSD(T)": 1.907, "ZBL": 2.153, "Kr–C": 2.228, "Molière": 2.312}, "formulas'_errors_in_%_of_r²SCAN's_distance": {"ZBL": 26.9, "Kr–C": 31.3, "Molière": 36.3}, "of_the_methods_but_Hartree–Fock": {"spread_in_%_of_r²SCAN's_distance": 19.3, "against_ZBL": "all stop the atoms closer together"}}, {"energy_eV": 3, "distance_Å": {"r²SCAN": 1.503, "LDA": 1.371, "PBE0": 1.509, "ωB97M-V": 1.548, "Hartree–Fock": 1.716, "MP2": 1.485, "CCSD(T)": 1.56, "ZBL": 1.719, "Kr–C": 1.811, "Molière": 1.912}, "formulas'_errors_in_%_of_r²SCAN's_distance": {"ZBL": 14.4, "Kr–C": 20.5, "Molière": 27.3}, "of_the_methods_but_Hartree–Fock": {"spread_in_%_of_r²SCAN's_distance": 12.6, "against_ZBL": "all stop the atoms closer together"}}, {"energy_eV": 10, "distance_Å": {"r²SCAN": 1.15, "LDA": 1.103, "PBE0": 1.146, "ωB97M-V": 1.151, "Hartree–Fock": 1.256, "MP2": 1.148, "CCSD(T)": 1.164, "ZBL": 1.305, "Kr–C": 1.384, "Molière": 1.492}, "formulas'_errors_in_%_of_r²SCAN's_distance": {"ZBL": 13.5, "Kr–C": 20.4, "Molière": 29.8}, "of_the_methods_but_Hartree–Fock": {"spread_in_%_of_r²SCAN's_distance": 5.2, "against_ZBL": "all stop the atoms closer together"}}, {"energy_eV": 30, "distance_Å": {"r²SCAN": 0.914, "LDA": 0.898, "PBE0": 0.913, "ωB97M-V": 0.914, "Hartree–Fock": 0.939, "MP2": 0.915, "CCSD(T)": 0.919, "ZBL": 0.979, "Kr–C": 1.038, "Molière": 1.131}, "formulas'_errors_in_%_of_r²SCAN's_distance": {"ZBL": 7.0, "Kr–C": 13.5, "Molière": 23.7}, "of_the_methods_but_Hartree–Fock": {"spread_in_%_of_r²SCAN's_distance": 2.3, "against_ZBL": "all stop the atoms closer together"}}, {"energy_eV": 100, "distance_Å": {"r²SCAN": 0.678, "LDA": 0.671, "PBE0": 0.677, "ωB97M-V": 0.678, "Hartree–Fock": 0.686, "MP2": 0.678, "CCSD(T)": 0.68, "ZBL": 0.678, "Kr–C": 0.719, "Molière": 0.772}, "formulas'_errors_in_%_of_r²SCAN's_distance": {"ZBL": 0.1, "Kr–C": 6.1, "Molière": 14.0}, "of_the_methods_but_Hartree–Fock": {"spread_in_%_of_r²SCAN's_distance": 1.3, "against_ZBL": "they disagree on the sign"}}, {"energy_eV": 300, "distance_Å": {"r²SCAN": 0.4599, "LDA": 0.4574, "PBE0": 0.4596, "ωB97M-V": 0.4599, "Hartree–Fock": 0.4622, "MP2": 0.4596, "CCSD(T)": 0.4601, "ZBL": 0.4597, "Kr–C": 0.4847, "Molière": 0.4995}, "formulas'_errors_in_%_of_r²SCAN's_distance": {"ZBL": 0.0, "Kr–C": 5.4, "Molière": 8.6}, "of_the_methods_but_Hartree–Fock": {"spread_in_%_of_r²SCAN's_distance": 0.6, "against_ZBL": "they disagree on the sign"}}, {"energy_eV": 1000, "distance_Å": {"r²SCAN": 0.2834, "LDA": 0.2828, "PBE0": 0.2834, "ωB97M-V": 0.2835, "Hartree–Fock": 0.284, "MP2": 0.2834, "CCSD(T)": 0.2835, "ZBL": 0.2776, "Kr–C": 0.288, "Molière": 0.2846}, "formulas'_errors_in_%_of_r²SCAN's_distance": {"ZBL": -2.1, "Kr–C": 1.6, "Molière": 0.4}, "of_the_methods_but_Hartree–Fock": {"spread_in_%_of_r²SCAN's_distance": 0.2, "against_ZBL": "all stop the atoms farther apart"}}, {"energy_eV": 3000, "distance_Å": {"r²SCAN": 0.1628, "LDA": 0.1626, "PBE0": 0.1627, "ωB97M-V": 0.1628, "Hartree–Fock": 0.163, "MP2": 0.1628, "CCSD(T)": 0.1628, "ZBL": 0.1584, "Kr–C": 0.1622, "Molière": 0.1583}, "formulas'_errors_in_%_of_r²SCAN's_distance": {"ZBL": -2.7, "Kr–C": -0.3, "Molière": -2.8}, "of_the_methods_but_Hartree–Fock": {"spread_in_%_of_r²SCAN's_distance": 0.2, "against_ZBL": "all stop the atoms farther apart"}}]}, "momentum_transfer_cross_section": {"about": "The classical scattering integral of 1 − cos θ over the impact area, at that energy in the centre-of-mass frame, by our own quadrature. A calculated curve counts only where it's positive, so the pair's attraction is left out. The nuclear stopping is the energy that the moving atom loses to one at rest, integrated over the impact area, and so is that area times half its loss in a head-on collision. It's for the elements' mean masses, and leaves out electronic stopping.", "values": [{"energy_eV": 100, "area_Å²": {"r²SCAN": 1.76, "LDA": 1.73, "PBE0": 1.76, "ωB97M-V": 1.76, "MP2": 1.76, "CCSD(T)": 1.77, "ZBL": 1.85, "Kr–C": 2.08, "Molière": 2.45}, "formulas'_errors_in_%_of_r²SCAN's_area": {"ZBL": 4.8, "Kr–C": 17.9, "Molière": 38.8}, "nuclear_stopping": {"Be on Ti": {"energy_in_the_laboratory_eV": 119, "eV_Å²": {"r²SCAN": 55.9, "ZBL": 58.6}}, "Ti on Be": {"energy_in_the_laboratory_eV": 631, "eV_Å²": {"r²SCAN": 297.0, "ZBL": 311.0}}}}, {"energy_eV": 300, "area_Å²": {"r²SCAN": 0.901, "LDA": 0.89, "PBE0": 0.9, "ωB97M-V": 0.901, "MP2": 0.901, "CCSD(T)": 0.903, "ZBL": 0.892, "Kr–C": 0.998, "Molière": 1.11}, "formulas'_errors_in_%_of_r²SCAN's_area": {"ZBL": -1.0, "Kr–C": 10.8, "Molière": 23.2}, "nuclear_stopping": {"Be on Ti": {"energy_in_the_laboratory_eV": 356, "eV_Å²": {"r²SCAN": 85.7, "ZBL": 84.8}}, "Ti on Be": {"energy_in_the_laboratory_eV": 1893, "eV_Å²": {"r²SCAN": 455.0, "ZBL": 450.0}}}}, {"energy_eV": 1000, "area_Å²": {"r²SCAN": 0.359, "LDA": 0.357, "PBE0": 0.359, "ωB97M-V": 0.359, "MP2": 0.359, "CCSD(T)": 0.359, "ZBL": 0.352, "Kr–C": 0.385, "Molière": 0.391}, "formulas'_errors_in_%_of_r²SCAN's_area": {"ZBL": -2.2, "Kr–C": 7.1, "Molière": 8.8}, "nuclear_stopping": {"Be on Ti": {"energy_in_the_laboratory_eV": 1188, "eV_Å²": {"r²SCAN": 114.0, "ZBL": 111.0}}, "Ti on Be": {"energy_in_the_laboratory_eV": 6311, "eV_Å²": {"r²SCAN": 605.0, "ZBL": 592.0}}}}, {"energy_eV": 3000, "area_Å²": {"r²SCAN": 0.135, "LDA": 0.135, "PBE0": 0.135, "ωB97M-V": 0.135, "MP2": 0.135, "CCSD(T)": 0.135, "ZBL": 0.128, "Kr–C": 0.136, "Molière": 0.132}, "formulas'_errors_in_%_of_r²SCAN's_area": {"ZBL": -5.3, "Kr–C": 0.8, "Molière": -2.5}, "nuclear_stopping": {"Be on Ti": {"energy_in_the_laboratory_eV": 3565, "eV_Å²": {"r²SCAN": 128.0, "ZBL": 121.0}}, "Ti on Be": {"energy_in_the_laboratory_eV": 18934, "eV_Å²": {"r²SCAN": 681.0, "ZBL": 645.0}}}}]}, "electronic_states": {"about": "In r²SCAN. The screening is the energy as a share of the bare nuclei's repulsion. The spin is the excess of electrons with one spin over those with the other, or 2S. Where S² is well over S(S + 1), the determinant mixes several spin states, and its spin needn't be the true ground state's. Other methods' spins are given where their lowest configuration's differs. A dipole is positive if the second atom's end is. The next configuration's energy is over the lowest's, and is given only where one that was run lies within 1 eV. It has to differ in its numbers of σ, π, δ or φ electrons, or of doubly filled orbitals.", "values": [{"distance_Å": 0.07, "screening": 0.617, "electrons": "13 σ, 11 π, 2 δ", "spin": 4, "S²": 6.01, "highest_filled_level_eV": -3.41, "dipole_D": 1.62, "starts_tried": 18}, {"distance_Å": 0.1, "screening": 0.521, "electrons": "13 σ, 12 π, 1 δ", "spin": 2, "S²": 2.0, "highest_filled_level_eV": -3.97, "dipole_D": 1.44, "spin_in_other_methods": {"Hartree–Fock": 4}, "next_configuration_eV": 0.29, "starts_tried": 20}, {"distance_Å": 0.125, "screening": 0.459, "electrons": "13 σ, 12 π, 1 δ", "spin": 2, "S²": 2.0, "highest_filled_level_eV": -3.37, "dipole_D": 1.27, "starts_tried": 18}, {"distance_Å": 0.15, "screening": 0.408, "electrons": "13 σ, 12 π, 1 δ", "spin": 2, "S²": 2.0, "highest_filled_level_eV": -2.77, "dipole_D": 1.09, "spin_in_other_methods": {"Hartree–Fock": 0}, "starts_tried": 18}, {"distance_Å": 0.2, "screening": 0.327, "electrons": "13 σ, 12 π, 1 δ", "spin": 2, "S²": 2.0, "highest_filled_level_eV": -2.29, "dipole_D": 0.84, "spin_in_other_methods": {"LDA": 0, "PBE0": 0, "ωB97M-V": 0, "Hartree–Fock": 0, "MP2": 0, "CCSD(T)": 0}, "next_configuration_eV": 0.24, "starts_tried": 15}, {"distance_Å": 0.25, "screening": 0.261, "electrons": "13 σ, 12 π, 1 δ", "spin": 2, "S²": 2.0, "highest_filled_level_eV": -2.2, "dipole_D": 0.68, "spin_in_other_methods": {"LDA": 0, "PBE0": 0, "ωB97M-V": 0, "Hartree–Fock": 0, "MP2": 0, "CCSD(T)": 0}, "next_configuration_eV": 0.01, "starts_tried": 13}, {"distance_Å": 0.3, "screening": 0.208, "electrons": "14 σ, 12 π", "spin": 0, "S²": 0.0, "highest_filled_level_eV": -4.45, "dipole_D": 2.01, "next_configuration_eV": 0.2, "starts_tried": 13}, {"distance_Å": 0.35, "screening": 0.167, "electrons": "14 σ, 12 π", "spin": 0, "S²": 0.0, "highest_filled_level_eV": -4.43, "dipole_D": 1.91, "next_configuration_eV": 0.6, "starts_tried": 11}, {"distance_Å": 0.4, "screening": 0.136, "electrons": "14 σ, 12 π", "spin": 0, "S²": 0.0, "highest_filled_level_eV": -4.48, "dipole_D": 1.88, "starts_tried": 9}, {"distance_Å": 0.45, "screening": 0.113, "electrons": "14 σ, 12 π", "spin": 0, "S²": 0.0, "highest_filled_level_eV": -4.68, "dipole_D": 1.91, "starts_tried": 9}, {"distance_Å": 0.5, "screening": 0.0951, "electrons": "14 σ, 12 π", "spin": 0, "S²": 0.0, "highest_filled_level_eV": -5.03, "dipole_D": 2.01, "starts_tried": 8}, {"distance_Å": 0.6, "screening": 0.0692, "electrons": "14 σ, 12 π", "spin": 0, "S²": 0.0, "highest_filled_level_eV": -5.58, "dipole_D": 2.52, "starts_tried": 5}, {"distance_Å": 0.7, "screening": 0.0494, "electrons": "14 σ, 12 π", "spin": 0, "S²": 0.0, "highest_filled_level_eV": -5.41, "dipole_D": 3.18, "starts_tried": 5}, {"distance_Å": 0.8, "screening": 0.034, "electrons": "14 σ, 12 π", "spin": 0, "S²": 0.0, "highest_filled_level_eV": -5.13, "dipole_D": 3.74, "starts_tried": 6}, {"distance_Å": 0.9, "screening": 0.0229, "electrons": "14 σ, 12 π", "spin": 0, "S²": 0.0, "highest_filled_level_eV": -4.91, "dipole_D": 4.11, "starts_tried": 14}, {"distance_Å": 1.0, "screening": 0.0155, "electrons": "14 σ, 12 π", "spin": 0, "S²": 0.0, "highest_filled_level_eV": -4.78, "dipole_D": 4.28, "starts_tried": 14}, {"distance_Å": 1.1, "screening": 0.0107, "electrons": "14 σ, 12 π", "spin": 0, "S²": 0.0, "highest_filled_level_eV": -4.73, "dipole_D": 4.29, "starts_tried": 14}, {"distance_Å": 1.2, "screening": 0.00776, "electrons": "14 σ, 12 π", "spin": 0, "S²": 0.0, "highest_filled_level_eV": -4.75, "dipole_D": 4.11, "starts_tried": 15}, {"distance_Å": 1.3, "screening": 0.00591, "electrons": "14 σ, 12 π", "spin": 0, "S²": 0.0, "highest_filled_level_eV": -4.81, "dipole_D": 3.79, "next_configuration_eV": 0.83, "starts_tried": 17}, {"distance_Å": 1.4, "screening": 0.00461, "electrons": "14 σ, 12 π", "spin": 0, "S²": 0.0, "highest_filled_level_eV": -4.76, "dipole_D": 3.51, "spin_in_other_methods": {"Hartree–Fock": 4}, "next_configuration_eV": 0.4, "starts_tried": 17}, {"distance_Å": 1.5, "screening": 0.00359, "electrons": "15 σ, 10 π, 1 δ", "spin": 4, "S²": 6.14, "highest_filled_level_eV": -3.54, "dipole_D": 4.17, "spin_in_other_methods": {"LDA": 0, "PBE0": 0, "ωB97M-V": 0, "MP2": 0, "CCSD(T)": 0}, "next_configuration_eV": 0.0, "starts_tried": 26}, {"distance_Å": 1.6, "screening": 0.00233, "electrons": "15 σ, 10 π, 1 δ", "spin": 4, "S²": 6.19, "highest_filled_level_eV": -3.46, "dipole_D": 4.32, "spin_in_other_methods": {"LDA": 0, "MP2": 0, "CCSD(T)": 0}, "next_configuration_eV": 0.32, "starts_tried": 20}, {"distance_Å": 1.8, "screening": 0.000524, "electrons": "15 σ, 10 π, 1 δ", "spin": 4, "S²": 6.26, "highest_filled_level_eV": -3.45, "dipole_D": 3.98, "spin_in_other_methods": {"Hartree–Fock": 6, "MP2": 0}, "next_configuration_eV": 0.58, "starts_tried": 21}, {"distance_Å": 2.0, "screening": -0.000543, "electrons": "15 σ, 10 π, 1 δ", "spin": 4, "S²": 6.28, "highest_filled_level_eV": -3.61, "dipole_D": 2.54, "spin_in_other_methods": {"Hartree–Fock": 2}, "next_configuration_eV": 0.28, "starts_tried": 25}, {"distance_Å": 2.2, "screening": -0.00147, "electrons": "15 σ, 10 π, 1 δ", "spin": 4, "S²": 6.04, "highest_filled_level_eV": -3.87, "dipole_D": 1.57, "next_configuration_eV": 0.14, "starts_tried": 26}]}, "convergence_with_the_basis": [{"distance_Å": 0.15, "r²SCAN_eV": {"double_zeta": 3456.0, "triple_zeta": 3450.0, "quadruple_zeta": 3449.4}, "triple_over_quadruple_in_%": 0.0}, {"distance_Å": 0.45, "r²SCAN_eV": {"double_zeta": 320.3, "triple_zeta": 317.4, "quadruple_zeta": 317.3}, "triple_over_quadruple_in_%": 0.0}, {"distance_Å": 0.9, "r²SCAN_eV": {"double_zeta": 32.54, "triple_zeta": 32.26, "quadruple_zeta": 32.24}, "triple_over_quadruple_in_%": 0.1}, {"distance_Å": 1.5, "r²SCAN_eV": {"double_zeta": 2.99, "triple_zeta": 3.03, "quadruple_zeta": 3.03}, "triple_over_quadruple_in_%": 0.0}], "against_VASP": {"about": "How close VASP's PAW files can come. These are other runs than those above: r²SCAN without spin and with Fermi smearing of 0.3 eV, for the pair and its atoms, so that both codes treat spin and occupations alike. The values are free energies. VASP had its PBE-made files, a cubic box of 11 Å and the stated cutoff. Its error is against PySCF with all electrons, and includes those of its frozen cores, its overlapping spheres, its cutoff and its box, and that of PySCF's basis. The box's reached 3.5% in tests with Cs, at 3 eV. VASP's error is given as a percentage only where the all-electron repulsion is over 3 eV. A null is a run that didn't converge or finish, as VASP's may not where its spheres overlap far.", "values": [{"distance_Å": 0.5, "all_electrons_eV": 240.0, "VASP_eV": {"Be and Ti at 400 eV": 89.59, "Be_sv and Ti_pv at 400 eV": 354.3, "Be_sv_GW and Ti_sv_GW at 900 eV": 330.7}, "error_in_%": {"Be and Ti at 400 eV": -62.7, "Be_sv and Ti_pv at 400 eV": 47.6, "Be_sv_GW and Ti_sv_GW at 900 eV": 37.8}}, {"distance_Å": 0.6, "all_electrons_eV": 145.2, "VASP_eV": {"Be and Ti at 400 eV": 59.03, "Be_sv and Ti_pv at 400 eV": 213.7, "Be_sv_GW and Ti_sv_GW at 900 eV": 180.0}, "error_in_%": {"Be and Ti at 400 eV": -59.3, "Be_sv and Ti_pv at 400 eV": 47.2, "Be_sv_GW and Ti_sv_GW at 900 eV": 24.0}}, {"distance_Å": 0.7, "all_electrons_eV": 88.51, "VASP_eV": {"Be and Ti at 400 eV": 39.82, "Be_sv and Ti_pv at 400 eV": 125.2, "Be_sv_GW and Ti_sv_GW at 900 eV": 98.86}, "error_in_%": {"Be and Ti at 400 eV": -55.0, "Be_sv and Ti_pv at 400 eV": 41.4, "Be_sv_GW and Ti_sv_GW at 900 eV": 11.7}}, {"distance_Å": 0.8, "all_electrons_eV": 52.89, "VASP_eV": {"Be and Ti at 400 eV": 27.4, "Be_sv and Ti_pv at 400 eV": 69.17, "Be_sv_GW and Ti_sv_GW at 900 eV": 55.96}, "error_in_%": {"Be and Ti at 400 eV": -48.2, "Be_sv and Ti_pv at 400 eV": 30.8, "Be_sv_GW and Ti_sv_GW at 900 eV": 5.8}}, {"distance_Å": 0.9, "all_electrons_eV": 31.27, "VASP_eV": {"Be and Ti at 400 eV": 19.1, "Be_sv and Ti_pv at 400 eV": 36.64, "Be_sv_GW and Ti_sv_GW at 900 eV": 32.42}, "error_in_%": {"Be and Ti at 400 eV": -38.9, "Be_sv and Ti_pv at 400 eV": 17.2, "Be_sv_GW and Ti_sv_GW at 900 eV": 3.7}}, {"distance_Å": 1.0, "all_electrons_eV": 18.6, "VASP_eV": {"Be and Ti at 400 eV": 13.46, "Be_sv and Ti_pv at 400 eV": 19.66, "Be_sv_GW and Ti_sv_GW at 900 eV": 19.12}, "error_in_%": {"Be and Ti at 400 eV": -27.7, "Be_sv and Ti_pv at 400 eV": 5.7, "Be_sv_GW and Ti_sv_GW at 900 eV": 2.8}}, {"distance_Å": 1.1, "all_electrons_eV": 11.33, "VASP_eV": {"Be and Ti at 400 eV": 9.576, "Be_sv and Ti_pv at 400 eV": 11.37, "Be_sv_GW and Ti_sv_GW at 900 eV": 11.6}, "error_in_%": {"Be and Ti at 400 eV": -15.4, "Be_sv and Ti_pv at 400 eV": 0.4, "Be_sv_GW and Ti_sv_GW at 900 eV": 2.4}}, {"distance_Å": 1.2, "all_electrons_eV": 7.168, "VASP_eV": {"Be and Ti at 400 eV": 6.836, "Be_sv and Ti_pv at 400 eV": 7.281, "Be_sv_GW and Ti_sv_GW at 900 eV": 7.339}, "error_in_%": {"Be and Ti at 400 eV": -4.6, "Be_sv and Ti_pv at 400 eV": 1.6, "Be_sv_GW and Ti_sv_GW at 900 eV": 2.4}}, {"distance_Å": 1.3, "all_electrons_eV": 4.712, "VASP_eV": {"Be and Ti at 400 eV": 4.811, "Be_sv and Ti_pv at 400 eV": 4.969, "Be_sv_GW and Ti_sv_GW at 900 eV": 4.817}, "error_in_%": {"Be and Ti at 400 eV": 2.1, "Be_sv and Ti_pv at 400 eV": 5.4, "Be_sv_GW and Ti_sv_GW at 900 eV": 2.2}}, {"distance_Å": 1.4, "all_electrons_eV": 3.097, "VASP_eV": {"Be and Ti at 400 eV": 3.243, "Be_sv and Ti_pv at 400 eV": 3.345, "Be_sv_GW and Ti_sv_GW at 900 eV": 3.157}, "error_in_%": {"Be and Ti at 400 eV": 4.7, "Be_sv and Ti_pv at 400 eV": 8.0, "Be_sv_GW and Ti_sv_GW at 900 eV": 2.0}}, {"distance_Å": 1.5, "all_electrons_eV": 1.907, "VASP_eV": {"Be and Ti at 400 eV": 2.015, "Be_sv and Ti_pv at 400 eV": 2.075, "Be_sv_GW and Ti_sv_GW at 900 eV": 1.949}}, {"distance_Å": 1.6, "all_electrons_eV": 1.008, "VASP_eV": {"Be and Ti at 400 eV": 1.077, "Be_sv and Ti_pv at 400 eV": 1.118, "Be_sv_GW and Ti_sv_GW at 900 eV": 1.039}}]}, "notes_on_the_results": {"doubts": ["At 2.2 Å a coupled-cluster amplitude is over 0.25, so one determinant describes the pair poorly, and MP2 and CCSD(T) are less sure there."]}, "run_times": ["a free atom's levels in PySCF, in r²SCAN and then Hartree–Fock, to choose its frozen core, 2 runs (1 atoms): 2 to 5 s each on 16 vCPUs (AMD EPYC).", "all-electron runs of a free atom in PySCF: a search of its configurations in r²SCAN, and then LDA, PBE0, ωB97M-V, Hartree–Fock, MP2 and CCSD(T), 2 runs (1 atoms): 8 to 155 s each on 16 vCPUs (AMD EPYC).", "all-electron runs of the pair at each distance in PySCF: a search of its configurations in r²SCAN, and then LDA, PBE0, ωB97M-V, Hartree–Fock, MP2 and CCSD(T) (2 atoms): 3,057 s on 16 vCPUs (Intel Xeon).", "a search of the pair's configurations, in all-electron Hartree–Fock in PySCF (2 atoms): 390 s on 16 vCPUs (AMD EPYC).", "all-electron runs of a free atom in PySCF, from each high-spin filling of its s and d orbitals: r²SCAN, LDA, PBE0, ωB97M-V, Hartree–Fock, MP2 and CCSD(T) (1 atoms): 157 s on 16 vCPUs (AMD EPYC).", "all-electron r²SCAN single points without spin in PySCF, of the pair and its atoms (2 atoms): 60 s on 16 vCPUs (Intel Xeon)."]}